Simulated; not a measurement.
{"reaction": "GeCl3(StBu) → GeCl3(SH) + Me2C=CH2", "what": "Loss of an alkene from StBu in (tert-butanethiolato)trichlorogermane, in the gas", "ligands": {"StBu": "tert-butanethiolato", "SH": "sulfanyl"}, "about": "Each species is calculated as one uncharged molecule in vacuum, in its lowest form found, whatever its form in a real solid, liquid or vapour. Molecules are chosen to fill series, and some have never been made.", "series": ["Loss of an alkene from StBu in MCl3(StBu), in the gas", "Loss of an alkene from X in GeCl3X, in the gas"], "method": {"program": "The DFT code, in Gaussian basis sets, with all electrons and scalar relativity (X2C).", "structures": "Shapes, conformers and spins were searched with the learned potential OrbMol-v2. The lowest few of each spin were then relaxed in PBE0-D3(BJ), which also gave the harmonic vibrations. That used x2c-TZVPPall on C and H, and the energies' basis on other atoms.", "energies": "Single points on those structures, each with a search for lower electronic states, in x2c-TZVPPall (quadruple zeta from K on) with added diffuse functions, and with no counterpoise correction. Open shells are unrestricted, and so is a singlet where that lowers it. Each species has the spin that is lowest in ωB97M-V, which is the main method. ωB97M(2) is a double hybrid.", "CCSD(T)": "On restricted Hartree–Fock orbitals, in x2c-TZVPPall, plus MP2's change on going to x2c-QZVPPall with added diffuse functions. Hf to Hg instead have cc-pwCVTZ-PP and cc-pwCVQZ-PP, with core potentials. The valence is correlated, with any shells just under it, and the rest is frozen. It isn't extrapolated to a complete basis.", "thermal_terms": "An ideal gas at 1 bar, of rigid rotors with PBE0-D3(BJ)'s unscaled harmonic vibrations. The entropy of modes under about 100 cm⁻¹ is damped by Grimme's formula. Only one conformer counts, so entropies and free energies of floppy molecules are rough. All the methods share these terms, and the spin–orbit shift.", "charges_and_bond_orders": "Intrinsic charges and spin populations come from the DFT code's own form of intrinsic atomic orbitals, and bond orders are Wiberg–Mayer indices in similar orbitals.", "spin_orbit_coupling": "Only degenerate radicals' first-order lowering is counted, from their PBE0 orbitals, or for a free atom from the DFT code's built-in PBE atom."}, "check_against_measurements": "This kind of step is unchecked, as the check had no such case. On 16 measured enthalpies of reductive elimination (of H2, CH4, SiH4 or a halogen, mostly from groups 13 and 14), ωB97M-V is off by a mean of 11 kJ/mol (3.7%), and passes the marks that were set beforehand.", "check_of_the_search": "Of 139 random reactions that were searched again, with 2.5 times the effort and other random starts, 0 of 263 species and 2 of 32 saddles came out over 4 kJ/mol lower. The largest fall in a barrier was 41 kJ/mol (13%). The reaction enthalpies moved by a mean of 0.1 kJ/mol (0.04%). That leaves out 1 whose repeat hadn't ended.", "products_less_reactants": {"enthalpy_at_298_K_kJ_per_mol": {"ωB97M-V": 81.9, "PBE0-D3(BJ)": 90.8, "r²SCAN-D4": 83.0, "ωB97M(2)": 86.0, "CCSD(T)": 83.6}, "agreement": "The 5 values agree on its sign. They span 9 kJ/mol, or 11% of ωB97M-V's.", "its_parts_kJ_per_mol": {"ωB97M-V electronic energy": 97.2, "spin–orbit shift": 0.0, "PBE0-D3(BJ) zero-point energy": -17.6, "heating to 298 K": 2.3}, "PBE0-D3(BJ)_entropy_at_298_K_J_per_mol_K": 191, "ωB97M-V_Gibbs_energy_at_1_bar_kJ_per_mol": {"298 K": 25, "500 K": -15, "700 K": -55}, "D3(BJ)_dispersion's_part_of_PBE0's_value_kJ_per_mol": 21.6}, "barrier": {"path": "One step, in the reactant's spin, in which a hydrogen moves from the alkyl group's second carbon to the ligand's donor atom, whose bond to that group breaks. No other mechanism was searched, and one may be faster.", "search": "It's the lowest found in 16 tries with the learned potential OrbMol-v2, refined in PBE0-D3(BJ). It was followed downhill to both sides in PBE0-D3(BJ) too.", "check_against_measurements": "This kind of step is unchecked, as the check had no such case. A check on 9 measured activation energies (of β-hydride elimination from alkyls of B, Al and Ga, and of the decay of SiH4, Si2H6 and GeH4) missed its marks, as only 5 gave a saddle in PBE0. With ωB97M-V added for such saddles, 9 of the same cases give one, and ωB97M-V is off by a mean of 10 kJ/mol (6.3%), and most on Si2H6, whose saddle lies under its products. Its changes between like molecules are 83% off, and too few are clear for a verdict.", "from_the_separate_reactants_to_the_saddle_without_tunnelling": {"enthalpy_at_298_K_kJ_per_mol": {"ωB97M-V": 176.2, "PBE0-D3(BJ)": 169.7, "r²SCAN-D4": 153.6, "ωB97M(2)": 186.8, "CCSD(T)": 193.1}, "agreement": "The 5 values agree on its sign. They span 40 kJ/mol, or 22% of ωB97M-V's.", "its_parts_kJ_per_mol": {"ωB97M-V electronic energy": 191.1, "spin–orbit shift": 0.0, "PBE0-D3(BJ) zero-point energy": -17.1, "heating to 298 K": 2.3}, "PBE0-D3(BJ)_entropy_at_298_K_J_per_mol_K": 21, "ωB97M-V_Gibbs_energy_at_1_bar_kJ_per_mol": {"298 K": 170, "500 K": 167, "700 K": 164}, "D3(BJ)_dispersion's_part_of_PBE0's_value_kJ_per_mol": 1.4}, "saddle_in_PBE0-D3(BJ)": {"imaginary_wavenumber_cm⁻¹": 578, "breaking": [{"bond": "C–H", "length_Å": 1.167, "order": 0.67}, {"bond": "S–C", "length_Å": 3.083, "order": 0.14}], "forming": [{"bond": "S–H", "length_Å": 2.145, "order": 0.14}], "moving_hydrogen's_intrinsic_charge_e": 0.27, "centre's_intrinsic_charge_e": 0.89, "atoms_Å": "Ge 0.000 0.000 0.000; Cl -1.339 -0.217 -1.660; Cl -1.280 0.506 1.677; Cl 0.575 -2.060 0.463; C 2.043 0.018 3.127; C 3.170 0.416 2.282; C 3.743 1.760 2.432; C 3.743 -0.497 1.360; S 1.632 1.297 -0.241; H 2.481 -0.227 4.108; H 1.541 -0.875 2.758; H 1.333 0.829 3.280; H 4.274 2.077 1.537; H 4.485 1.684 3.242; H 3.000 2.498 2.725; H 3.499 -1.546 1.501; H 4.762 -0.284 1.045; H 3.064 -0.124 0.487"}}, "rates": {"method": "Transition-state theory for this one path, with no tunnelling or recrossing. It's capped where the step or its reverse would outrun the collisions of hard spheres 5 Å across. It's the forward rate alone, in the high-pressure limit, so a small molecule at a reactor's pressure can be far slower, and a surface far faster. The rates aren't checked against measurements, and an error of 10 kJ/mol changes one 8-fold at 300 °C. The methods share their entropies, whose error can be tenfold too, and isn't in the spread.", "200 °C": {"log10_of_the_rate_per_s": {"ωB97M-V": -5.5, "PBE0-D3(BJ)": -4.8, "r²SCAN-D4": -3.0, "ωB97M(2)": -6.6, "CCSD(T)": -7.3}, "spread_across_methods_in_powers_of_ten": 4.4, "in_ωB97M-V": {"set_by": "the saddle", "ΔH_kJ_per_mol": 176, "log10_of_the_prefactor_of_exp(−ΔH/RT)_per_s": 14.0}}, "300 °C": {"log10_of_the_rate_per_s": {"ωB97M-V": -2.0, "PBE0-D3(BJ)": -1.5, "r²SCAN-D4": 0.0, "ωB97M(2)": -3.0, "CCSD(T)": -3.6}, "spread_across_methods_in_powers_of_ten": 3.6, "in_ωB97M-V": {"set_by": "the saddle", "ΔH_kJ_per_mol": 176, "log10_of_the_prefactor_of_exp(−ΔH/RT)_per_s": 14.0}}, "400 °C": {"log10_of_the_rate_per_s": {"ωB97M-V": 0.4, "PBE0-D3(BJ)": 0.9, "r²SCAN-D4": 2.1, "ωB97M(2)": -0.5, "CCSD(T)": -0.9}, "spread_across_methods_in_powers_of_ten": 3.1, "in_ωB97M-V": {"set_by": "the saddle", "ΔH_kJ_per_mol": 176, "log10_of_the_prefactor_of_exp(−ΔH/RT)_per_s": 14.0}}}, "species": [{"species": "GeCl3(StBu)", "name": "(tert-butanethiolato)trichlorogermane", "formula": "C4H9Cl3GeS", "spin": "singlet", "starts_relaxed": {"by the learned potential": 24, "by DFT, until clearly higher": 2}, "in_PBE0-D3(BJ)": {"bonds_to_the_centre": [{"ligand": "Cl", "count": 1, "distances_Å": {"Ge–Cl": 2.127}, "bond_order": 0.89, "relaxed_force_constant_N_per_m": 260, "ligand's_intrinsic_charge_e": -0.28}, {"ligand": "Cl", "count": 2, "distances_Å": {"Ge–Cl": 2.139}, "bond_order": 0.84, "relaxed_force_constant_N_per_m": 243, "ligand's_intrinsic_charge_e": -0.29}, {"ligand": "StBu", "count": 1, "distances_Å": {"Ge–S": 2.174}, "bond_order": 1.0, "relaxed_force_constant_N_per_m": 236, "ligand's_intrinsic_charge_e": -0.06}], "angles_degrees": {"Cl–Ge–Cl": [105, 107, 108], "Cl–Ge–S": [106, 115]}, "centre's_charge_e": {"intrinsic": 0.92, "Bader": 1.82}, "dipole_moment_D": 3.59, "highest_filled_level_eV": -7.65, "orbital_gap_eV": 5.71, "zero_point_energy_kJ_per_mol": 337.0, "entropy_at_298_K_J_per_mol_K": 482, "strongest_harmonic_infrared_bands_[cm⁻¹,km/mol]": [[424, 72], [438, 80], [480, 47], [1184, 79], [3048, 53]], "atoms_Å": "Ge 0.000 0.000 0.000; Cl -1.494 1.075 -1.067; Cl -0.982 -1.296 1.390; Cl 0.962 -1.294 -1.403; C 1.609 0.474 3.429; C 2.370 0.637 2.125; C 3.533 1.606 2.303; C 2.870 -0.697 1.603; S 1.293 1.510 0.881; H 1.254 1.436 3.799; H 2.275 0.040 4.181; H 0.752 -0.188 3.312; H 4.100 1.722 1.379; H 4.203 1.214 3.073; H 3.189 2.590 2.627; H 3.593 -1.105 2.314; H 3.360 -0.592 0.635; H 2.063 -1.425 1.507"}}, {"species": "GeCl3(SH)", "name": "trichloro(sulfanyl)germane", "formula": "HCl3GeS", "spin": "singlet", "starts_relaxed": {"by the learned potential": 24, "by DFT, until clearly higher": 4}, "in_PBE0-D3(BJ)": {"bonds_to_the_centre": [{"ligand": "Cl", "count": 3, "distances_Å": {"Ge–Cl": 2.121}, "bond_order": 0.89, "relaxed_force_constant_N_per_m": 268, "ligand's_intrinsic_charge_e": -0.27}, {"ligand": "SH", "count": 1, "distances_Å": {"Ge–S": 2.184}, "bond_order": 0.97, "relaxed_force_constant_N_per_m": 239, "ligand's_intrinsic_charge_e": -0.12}], "angles_degrees": {"Cl–Ge–Cl": [107, 109], "Cl–Ge–S": [107, 112]}, "centre's_charge_e": {"intrinsic": 0.95, "Bader": 1.85}, "dipole_moment_D": 1.44, "highest_filled_level_eV": -8.39, "orbital_gap_eV": 6.12, "zero_point_energy_kJ_per_mol": 36.1, "entropy_at_298_K_J_per_mol_K": 383, "strongest_harmonic_infrared_bands_[cm⁻¹,km/mol]": [[155, 6], [168, 26], [441, 150], [447, 74], [2698, 7]], "atoms_Å": "Ge 0.000 0.000 0.000; Cl -0.501 1.823 -0.962; Cl 0.392 0.386 2.055; Cl 1.806 -0.751 -0.835; S -1.682 -1.364 -0.286; H -1.067 -2.344 0.400"}}, {"species": "Me2C=CH2", "name": "isobutene", "formula": "C4H8", "smiles": "C=C(C)C", "spin": "singlet"}], "run_times": ["search over shapes, conformers and spins, with the learned potential OrbMol-v2, 3 runs (6 to 18 atoms): 18 to 76 s each on 4 vCPUs (AMD EPYC, Intel Xeon).", "PBE0-D3(BJ) relaxations and vibrations, in the DFT code (18 atoms): 478 s on 8 vCPUs (AMD EPYC).", "single points in four functionals, with PBE0's charges and bond orders, in the DFT code, 2 runs (18 atoms): 149 to 243 s each on 8 vCPUs (AMD EPYC).", "PBE0-D3(BJ) relaxations and vibrations, in the DFT code, 2 runs (6 to 12 atoms): 16 to 405 s each on 4 vCPUs (AMD EPYC).", "single points in four functionals, with PBE0's charges and bond orders, in the DFT code, 2 runs (6 to 12 atoms): 53 to 75 s each on 4 vCPUs (AMD EPYC).", "CCSD(T) in a triple-zeta basis, and MP2 in a quadruple-zeta one, in the DFT code, 2 runs (18 atoms): 337 to 381 s each on 32 vCPUs (AMD EPYC).", "CCSD(T) in a triple-zeta basis, and MP2 in a quadruple-zeta one, in the DFT code, 2 runs (6 to 12 atoms): 16 to 59 s each on 8 vCPUs (AMD EPYC).", "search for the saddle point, with the learned potential OrbMol-v2 (18 atoms): 285 s on 4 vCPUs (AMD EPYC).", "PBE0-D3(BJ) saddle search and vibrations, in the DFT code (18 atoms): 1,107 s on 8 vCPUs (AMD EPYC)."]}